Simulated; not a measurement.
{"material": "amorphous Al₅₉La₄₁ oxide", "nominal_atomic_percent": {"Al": 23.6, "La": 16.4, "O": 60.0}, "how_its_cells_were_made": "The learned potential PET-MAD-S 1.6 cooled 6 melts of about 100 atoms (starting temperature 3500 to 3800 K) at 76 to 83 K/ps, with its pressure corrected to DFT's, to 45% of their starting temperature, and then to 300 K in a few ps. VASP, in r²SCAN+rVV10 without spin, then relaxed each glass's atoms and volume at 0 K. Springs kept the hot anions from pairing. So fast a quench leaves more disorder than a real glass has, and the composition may really crystallise or unmix.", "cell": "Number 5 of 6. One cell's values scatter about the glass's.", "atoms_in_the_cell": {"Al": 24, "La": 16, "O": 60}, "structure": {"method": "A learned potential's quench, last relaxed in r²SCAN+rVV10 by our DFT code.", "cubic_cell_side_angstrom": 10.974, "positions_angstrom": {"Al": [[5.1, 9.91, 10.3], [8.35, 8.66, 4.59], [5.44, 1.9, 0.48], [2.2, 3.38, 5.97], [2.41, 9.07, 1.55], [7.38, 8.16, 9.94], [10.62, 0.9, 8.02], [3.66, 3.42, 8.85], [1.96, 8.43, 4.98], [5.39, 7.29, 4.66], [1.43, 0.1, 5.67], [8.47, 2.19, 1.78], [10.93, 4.29, 1.29], [5.42, 1.28, 8.39], [5.3, 5.28, 1.69], [6.72, 1.87, 4.27], [4.45, 1.84, 6.0], [4.86, 4.47, 4.52], [2.18, 8.0, 9.98], [4.76, 6.52, 9.82], [10.8, 5.52, 5.55], [3.11, 3.28, 0.77], [4.9, 7.86, 1.47], [8.13, 2.54, 7.32]], "La": [[10.69, 10.1, 3.12], [8.52, 0.18, 10.25], [10.83, 8.36, 7.56], [0.11, 4.32, 8.71], [10.38, 7.24, 0.0], [8.28, 5.79, 3.01], [1.94, 0.39, 10.24], [9.91, 2.58, 4.58], [2.05, 6.12, 2.95], [7.61, 6.33, 7.13], [6.88, 4.21, 10.08], [7.6, 10.41, 6.69], [4.2, 9.35, 7.12], [3.11, 6.19, 7.08], [7.05, 9.87, 2.25], [3.5, 0.41, 3.17]], "O": [[10.38, 5.89, 7.19], [2.51, 2.95, 10.11], [10.66, 5.82, 2.14], [7.89, 4.13, 7.95], [1.2, 0.48, 7.38], [2.91, 10.15, 5.16], [4.87, 3.77, 0.76], [6.58, 8.65, 4.56], [7.74, 2.8, 3.25], [8.5, 8.98, 0.19], [4.43, 5.0, 9.0], [0.88, 9.22, 9.66], [4.5, 2.6, 7.52], [5.91, 0.16, 0.37], [8.93, 8.11, 3.06], [9.99, 3.03, 2.05], [5.18, 2.4, 9.76], [6.6, 9.54, 9.01], [1.62, 8.55, 3.15], [0.46, 9.52, 5.38], [8.73, 8.15, 6.19], [0.69, 3.95, 5.35], [5.3, 2.77, 4.78], [1.72, 4.05, 1.51], [0.99, 6.71, 5.02], [10.18, 4.76, 10.73], [3.72, 7.68, 9.05], [6.49, 6.61, 9.5], [5.36, 0.46, 6.59], [3.4, 4.52, 5.45], [5.93, 8.54, 0.25], [7.32, 2.32, 0.47], [6.15, 5.6, 4.89], [10.69, 1.27, 9.74], [1.61, 10.66, 1.57], [5.39, 7.42, 6.63], [3.34, 9.4, 10.85], [2.79, 1.78, 5.47], [4.36, 6.41, 0.59], [9.48, 10.53, 7.98], [8.62, 10.4, 4.48], [9.89, 2.32, 7.24], [1.16, 6.61, 9.25], [9.27, 4.97, 4.88], [3.58, 7.38, 4.7], [0.58, 0.95, 4.33], [5.74, 6.98, 2.72], [4.2, 4.81, 2.97], [7.02, 5.19, 1.22], [2.22, 3.86, 7.68], [4.08, 9.17, 2.29], [1.77, 7.59, 0.76], [2.18, 8.26, 6.86], [8.86, 7.47, 9.06], [5.89, 0.57, 3.43], [3.73, 1.64, 1.2], [7.74, 1.86, 5.73], [7.24, 1.39, 8.36], [4.32, 10.95, 9.02], [8.85, 0.46, 1.73]]}}, "density": {"method": "The volume that VASP's r²SCAN+rVV10 gave after the learned potential's quench.", "known_error": "It was 4% from the measured density (root mean square) in 45 oxide glasses and dense films.", "g_per_cm3": 4.81}, "thermal_conductivity": {"method": "Calculated by the harmonic theory of Allen and Feldman, in r²SCAN+rVV10 without spin, by our plane-wave PAW DFT code. That relaxed the cell's atoms again at its volume, to 0.003 eV/Å, and found its force constants by perturbation theory, at 500 eV and Γ. They were interpolated to 4×4×4 wavevectors, with the long-ranged forces of the Born charges. A mode's diffusivity sums its couplings to the others by the heat flux, and we gave that sum's delta function a Gaussian's standard deviation of 1.2 meV, which is four spacings of the lower half of the modes. The modes have Bose–Einstein statistics, and the structure is frozen at every temperature. Anharmonicity, the long free paths of sound waves, any electrons' heat and a film's interfaces are left out.", "known_error": "It usually reads low, and it failed its check on films. For about 55 bulk oxide glasses at room temperature, it gave a median 0.8 of the measured value, and 0.65 to 1.1 for eight in ten. About a quarter of those were measured as diffusivities, which we multiplied by our own heat capacities. For 19 oxide and nitride films the median was 0.8 too, but that range was 0.5 to 1.6, and it predicted the changes between one laboratory's films no better than assuming none. In–Zn and In–Ga–Zn oxides read 0.45 to 0.75, and no oxide of Hf or Zr could be checked. Other temperatures are nearly unchecked, and the cold values can be much lower still, as Si₃N₄'s was at 100 K.", "at_300_k_w_per_m_k": 0.861, "along_x_y_and_z_at_300_k_w_per_m_k": [0.83, 0.849, 0.904], "by_temperature_w_per_m_k": {"100 K": 0.396, "150 K": 0.571, "200 K": 0.701, "250 K": 0.794, "300 K": 0.861, "400 K": 0.945, "500 K": 0.992, "600 K": 1.02}}, "dielectric_response": {"method": "Perturbation theory in r²SCAN+rVV10 by our DFT code, on a shifted 2×2×2 mesh, with the ions' part from the harmonic modes at Γ. One soft mode can dominate that part in a cell.", "known_error": "These weren't themselves checked against measurements. In 356 oxide cells both constants were a median 2% above those of a method in VASP, whose static constant erred by about 25% against measured oxides. That one was 1.6 to 1.8 times too high for five of nine films with much La or Zr, and only 0.4 to 0.6 of the four highest measured constants, those of Nb₂O₅, SrTa₂O₆, LaLuO₃ and a bismuth borate.", "electronic_dielectric_constant": 3.5, "static_dielectric_constant": 17.5, "mean_born_charges_e": {"Al": 2.7, "La": 4.01, "O": -2.15}}, "run_times": ["r²SCAN+rVV10 relaxation, perturbation theory with a field and Allen–Feldman sums in our DFT code (100 atoms): 577 s on 16 vCPUs (AMD EPYC)."]}